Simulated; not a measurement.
{"formula": "Cu2CdGeSe4", "space_group": "Pmn2_1", "property": "point defect", "of": {"defect": "Co on Cu's site"}, "method": {"name": "DD-RSH-CAM supercell at one k-point, with the atoms held where r²SCAN left them after a search in PBEsol, and corrected for its size", "program": "VASP 6.6.1, with our DFT code for the band gap and the permittivities, and pydefect 0.10.1 for the correction", "known_error": "Only four levels of V to Ni in semiconductors were checked, which were 0.5 eV from measured ones on average and up to 1.2."}, "notes": ["Charges from +4 to −2 were calculated, in a supercell of 48 atoms whose images lie 9.6 Å apart. There, at one mean-value k-point, away from Γ, VASP relaxed 36 defect structures with PBEsol, and then, with r²SCAN, the best at each charge that the defect held. A relaxation stops, often at its first step in the second functional, once it is predicted to gain under 4 meV more in the first or 8 meV in the second, and that gain is counted. One that runs out of steps may have up to 50 meV left. The size correction (after Kumagai and Oba) uses a static permittivity of 12.0 to 12.6 by axis, from our DFT code's perturbation theory with r²SCAN. That functional gives this crystal a direct gap of only 0.21 eV, so the permittivity is a rough one, from a coarse k-mesh that avoids the points of high symmetry.", "VASP then ran DD-RSH-CAM on five of the defect's structures and on the perfect cell, with the atoms held. Those are the states that were stable in r²SCAN or might become so, with any other spin that lay lowest in PBEsol but that neither of the two could hold, and the hybrid hasn't tested any other charge. The valence-band top is the perfect cell's highest level, moved by r²SCAN's step from its k-point to the true top, and the gap of 1.3 eV is DD-RSH-CAM's by our DFT code. DD-RSH-CAM's share of exact exchange falls from 100% at short range to 9% at long range, which is the inverse of the crystal's electronic permittivity, and is half way between at 0.4 Å. In our tests DD-RSH-CAM gives Cu₂O its measured gap, but makes those of CuCl, CuBr and CuI 0.5 to 0.8 eV too wide.", "Where Co has a partly filled d or f shell, its levels are less sure, since its structures and spins come from semilocal functionals, and a hybrid too can misplace such a shell.", "Only the nearest neighbours are listed, so longer bonds may be left out.", "The remaining notes are on the crystal's structure and ground state.", "r²SCAN puts Cu's and Ag's filled d levels too high, so such a compound's gap is typically 0.6 to 1.1 eV too narrow, and can close."], "caution": "Some of these results are doubtful; see the notes after them.", "structure": {"cell": {"a": 8.102, "b": 6.891, "c": 6.62}, "sites": [["Cu", "4b", 0.2486, 0.1723, 0], ["Cd", "2a", 0, 0.3446, 0.4961], ["Ge", "2a", 0, 0.6745, 0.995], ["Se", "2a", 0, 0.3389, 0.8984], ["Se", "2a", 0, 0.7048, 0.3575], ["Se", "4b", 0.2336, 0.8463, 0.8627]], "relaxed_in": "r²SCAN", "starting_structure": "a calculated one from the Open Quantum Materials Database"}, "values": {"host_band_gap_eV": 1.34, "stable_charges": [1, 0], "further_charges_may_be_stable": true, "transition_levels": [{"charges": "+1/0", "above_valence_band_eV": null, "below_conduction_band_eV": null}]}, "ground_state": {"method": "r²SCAN", "program": "our DFT code", "energy_above_hull_meV_per_atom": 6, "magnetic_order": "none"}, "notes_on_the_results": {"notes": ["Those differ slightly, which adds to the error of any difference between the runs, and can by itself fail a check.", "As the Fermi level rises through the gap, the defect's charge goes from +1 to 0. (+1/0) isn't settled: at a charge of 0, a further electron may well be held like the one before it, but this method can't show by how much. It isn't known whether the defect can turn negative.", "Counting from the valence-band top, the study from r²SCAN's energies, in HSE06's gap of 0.9 eV, has (+1/0) at 0.75 eV. That puts (+1/0) 0.19 eV below HSE06's conduction-band bottom.", "At a charge of +1, with three unpaired electrons and 97% of the atoms' spin on one Co, it has 4 Se at 2.40 to 2.44 Å, where Cu had 4 Se at 2.40 to 2.43 Å.", "In DD-RSH-CAM some of the charge is in a band at a charge of +2, so that state is left out.", "These further numbers aren't settled. States at a charge of +4 and −2 aren't counted, since a carrier is held only weakly or loosely, and a distortion that wasn't calculated might trap it. If they are counted, then by DD-RSH-CAM's own states, at +4, +2, +1, 0 and −2, (+4/+1) lies 0.28 eV above the valence-band top, (+1/0) lies 0.36 eV inside the conduction band and the uncounted state at a charge of −2 misses being stable by 2.10 eV. The energy of so spread an electron depends on the cell. At its one k-point, the perfect crystal's lowest empty level lies 0.65 eV above the conduction-band bottom, and the electron gains up to 0.17 eV by exchange with itself.", "Another form of this crystal is 3 meV per atom lower, so this one may be unstable to a distortion that this supercell can't hold."]}, "run_times": {"this_property": ["Our DFT code, r²SCAN DFPT permittivity and Born charges with their ground state (16 atoms, 120 k-points, 720-point k-mesh for the density and further k-points of its own for the field's response): 4.2 min on 16 vCPUs (AMD EPYC).", "Our DFT code, RPA@r²SCAN dielectric matrix at one q-point with its ground state (16 atoms, 2 k-points, 1,542 empty bands, 150 eV screening cutoff): 69 s on 16 vCPUs (Intel Xeon).", "Our DFT code, DD-RSH-CAM single point (16 atoms, 54 k-points): 7.9 min on 16 vCPUs (Intel Xeon).", "Our DFT code, r²SCAN single point (16 atoms, 36 k-points): 26 s on 4 vCPUs (AMD EPYC).", "Our DFT code, HSE06 single point, 2 runs (16 atoms, 54 k-points): 4.3 to 4.7 min each on 16 vCPUs (AMD EPYC).", "Our DFT code, HSE06 single point with band energies (16 atoms, 54 k-points, bands at 4 k-points): 7.3 min on 16 vCPUs (AMD EPYC).", "Our DFT code, r²SCAN single point with band energies (16 atoms, 54 k-points, bands at 4 k-points): 33 s on 4 vCPUs (AMD EPYC).", "Our DFT code, r²SCAN DFPT permittivity and Born charges with their ground state (16 atoms, 36 k-points): 11 min on 16 vCPUs (AMD EPYC).", "Our DFT code, r²SCAN DFPT Γ-point phonons with their ground state (16 atoms, 36 k-points): 98 min on 16 vCPUs (AMD EPYC).", "pydefect, finite-size charge corrections, 41 runs: 2 to 3 s each on 4 vCPUs, summing to 94 s.", "Its runs, timed or not, include those on the perfect crystal, and the semilocal search for the defect's structures."]}}